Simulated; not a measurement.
{"formula": "Cs3Sr2US6", "space_group": "C2/m", "property": "magnetic ordering temperature, exchange couplings and magnons", "method": {"name": "r²SCAN+rVV10 fit to collinear orders' energies, with a classical Monte Carlo", "program": "The DFT code and UppASD 6.0.2", "known_error": "Our tests had too few crystals with such spins to give its error."}, "notes": ["These values belong to the calculated collinear order, which may well not be the real one, and another order would have others.", "The couplings are from the energies of collinear orders, with the relaxed crystal held. 10 runs were made, in cells of up to 24 atoms. The k-meshes have 12 to 18 points.", "The Curie–Weiss temperature is much rougher than an ordering temperature, and can have the wrong sign where couplings compete.", "With the same couplings, quantum spins S would have mean-field and Curie–Weiss temperatures (S + 1)/S times as large as these classical ones.", "The remaining notes are on the crystal's structure and ground state.", "A partly filled 5f shell has several states in r²SCAN, and a calculation can end in one that is up to 0.1 eV per atom above the lowest, with another gap and another ranking of the magnetic orders.", "The ground state's moments on uranium are the spins alone, without the orbital moments that spin–orbit coupling brings. The real moments on uranium, and their order, may be quite different, or they may vanish.", "r²SCAN puts the filled 5f levels of uranium too high and the empty ones too low, so the real gap may be much wider than r²SCAN's.", "With spin–orbit coupling a gap in r²SCAN+rVV10 is usually too narrow, so it needn't be nearer the real one than the gap without.", "r²SCAN+rVV10 can choose the wrong magnetic order, or give one to a crystal that really has none."], "caution": "Some of these results are doubtful; see the notes after them.", "values": {"curie_temperature_K": null}, "structure": {"cell": {"a": 7.372, "b": 12.737, "c": 8.339, "beta": 106.98}, "sites": [["Cs", "2a", 0, 0, 0], ["Cs", "4g", 0, 0.3241, 0], ["Sr", "4h", 0, 0.1658, 0.5], ["U", "2d", 0, 0.5, 0.5], ["S", "4i", 0.2667, 0, 0.691], ["S", "8j", 0.2112, 0.3508, 0.6862]], "relaxed_in": "r²SCAN+rVV10", "starting_structure": "a calculated one from the Alexandria database"}, "ground_state": {"method": "r²SCAN+rVV10", "program": "dft", "energy_above_hull_meV_per_atom": 0, "magnetic_order": "ferromagnetic", "kind_of_order_is_decided_in_this_method": false}, "notes_on_the_results": {"notes": ["The fit is too poor for any of the figures below to be given as a value. Such a misfit comes from couplings of more than two spins, from orbitals that are filled differently in different orders, or from longer couplings than could be fitted.", "They are fitted to E = −Σ J e·e over pairs of unit vectors, so a positive J favours parallel spins. There are 4 couplings, out to 9.4 Å, which take in those of longer bonds. Of the couplings, 3 are too small to tell from none, and taken as none. The fit misses the energies by 0.05 meV per spin, where those energies span 0.23 meV per spin. The spins are U 1.0 μB, by the orders' net moments. Spin–orbit coupling is left out, and the functional describes the f moments of U badly, so what follows may be far from the truth.", "The chief couplings in meV, each with the first atom's number of such neighbours: U–U −0.08 (2 at 9.38 Å).", "All of one atom's couplings add up to: U −0.17 meV.", "Cooled in UppASD, the model ends in a spiral or canted state, 0.17 meV per spin below this order. In that state the U–U pairs at 9.38 Å that are parallel in this order have a mean cosine of −1.00.", "In a classical Monte Carlo (UppASD) it is disordered even at a twenty-fifth of the 0.64 K of mean field, so no ordering temperature or magnons are given. Its couplings of over a twentieth of the strongest join the spins only into chains. The Curie–Weiss temperature is −0.64 K for these classical spins.", "The remaining notes are on the crystal's structure and ground state.", "The magnetic order is undecided, since the lowest states are too close to rank with confidence. The spins lie 7.4 Å or more apart and hardly couple, so they would be paramagnetic at all but the lowest temperatures."]}, "run_times": {"this_property": ["r²SCAN+rVV10 single point, 10 runs (24 atoms, spin-polarised): from 8 s (12 k-points) to 19 s (18 k-points) on 16 vCPUs (Intel Xeon), summing to 2.4 min.", "UppASD, classical Heisenberg Monte Carlo temperature scan with the model's ground state (1 spin and 1 coupling per cell, supercells of some thousands of spins): 13 s on 16 vCPUs (AMD EPYC).", "Together these used 42 vCPU-minutes."]}}